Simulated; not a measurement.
{"formula": "UN", "space_group": "Fm-3m", "property": "relaxed structure and ground state", "method": {"name": "vdW-DF2", "program": "VASP 6.6.1", "in_general": "The crystal is relaxed with density functional theory in VASP, a plane-wave PAW code, using vdW-DF2, a nonlocal van der Waals functional, with spin. DFT starts from a learned potential's guess (PET-MAD or PET-OMat) where that lies near the starting structure, and from the starting structure too where the guess goes far. A few collinear magnetic orders are tried wherever a moment survives, and the relaxation keeps the starting symmetry unless such an order lowers it. All this is at 0 K, for perfectly ordered crystals, without zero-point energy, spin–orbit coupling or a Hubbard U. VASP gives the energies, forces and stresses, and our own optimiser moves the atoms and the cell, with the stress corrected for the finite cutoff.", "caveats": ["The moments on uranium are the spins alone, without the orbital moment, which opposes the spin and is usually as large or larger. The real moments on uranium, and their order, may be quite different, and in many such metals they vanish.", "Spin–orbit coupling, which is left out, splits the 5f bands of uranium, and DFT can miss strong correlation in them, so the real states at the Fermi level may be quite different.", "A partly filled f shell can have several states, which VASP didn't search, so this one may not be the lowest. We haven't tested this functional against measurements on such crystals."]}, "notes": ["The moments on uranium are the spins alone, without the orbital moment, which opposes the spin and is usually as large or larger. The real moments on uranium, and their order, may be quite different, and in many such metals they vanish.", "Uranium has no stable isotope, so this crystal is radioactive.", "A partly filled f shell can have several states, which VASP didn't search, so this one may not be the lowest. We haven't tested this functional against measurements on such crystals."], "caution": "Some of these results are doubtful; see the notes after them.", "structure": {"cell": {"a": 5.028}, "sites": [["U", "4a", 0, 0, 0], ["N", "4b", 0.5, 0.5, 0.5]], "relaxed_in": "vdW-DF2", "starting_structure": "a measured one from the Crystallography Open Database", "before_relaxation": {"space_group": "Fm-3m", "cell": {"a": 4.89}, "sites": [["U", "4a", 0, 0, 0], ["N", "4b", 0.5, 0.5, 0.5]]}}, "values": {"volume_Å3_per_atom": 15.89, "density_g_per_cm3": 13.17, "formation_energy_eV_per_atom": -1.548, "band_gap_eV": 0.0, "magnetic_order": "ferromagnetic", "net_spin_moment_μB_per_formula_unit": 1.81, "largest_atomic_spin_moment_μB": 1.51}, "measured": ["Measured at an unlisted temperature: a = 4.890 Å (Monatshefte für Chemie 110, 1109, 1979; COD 1537957). The relaxed volume is 8.7% larger."], "notes_on_the_results": {"notes": ["Relaxed UN: space group Fm-3m, 2 atoms in the primitive cell, 15.89 Å³ per atom, 13.17 g/cm³", "Neighbours: U has 6 N at 2.51 Å and 12 U at 3.56 Å [UN₆ octahedron]. N has 6 U at 2.51 Å.", "Formation energy: −1.548 eV per atom, from α-U (space group Cmcm) and N₂ molecules.", "Magnetism: undecided, since the lowest states are too close to rank with confidence. One has opposed spins and no net moment, and the results here are for another, which is ferromagnetic, with a net moment of 1.81 μB per formula unit (μ₀M = 0.662 T). The pairs that N bridges at over 140° are U–N–U at 5.03 Å (180°). The moments within atomic spheres, whose radii are about 0.4 of each atom's shortest bond and so grow with it, are U 1.51, N −0.10 μB.", "This is the lowest state found from 15 collinear starts. On the structure relaxed from parallel spins, rougher runs with fewer k-points give the states these energies in meV per U, by the share of U–U pairs that are opposed: parallel, 0; 1/3 at 3.55 Å and 1/3 at 5.02 Å, +10.4; 1/4 at 3.55 Å and half at 5.02 Å, +16.5; half at 3.55 Å and all at 5.02 Å, +17.7. With each relaxed and with the full k-points, the best other state lies 2.2 meV per U higher. The list leaves out further states, from +47 up.", "Band gap (vdW-DF2): none, so it is a metal. The density of states at the Fermi level, averaged over about 0.1 eV, is 1.71 per eV per atom. Its spin polarisation is 60%, in favour of the majority spin. Spin–orbit coupling, which is left out, splits the 5f bands of uranium, and DFT can miss strong correlation in them, so the real states at the Fermi level may be quite different."]}, "run_times": {"this_calculation": ["VASP, vdW-DF2 single point, 20 runs: from 17 s (2 atoms, 11×11×11 k-mesh, light settings) to 3.3 min (8 atoms, 864 k-points, spin-polarised) on 16 vCPUs, summing to 20 min.", "The learned potential PET-OMat, finite-difference Hessian to precondition DFT's relaxation, 6 runs: from 7 s (2 atoms) to 9 s (8 atoms) on 4 vCPUs (AMD EPYC), summing to 50 s.", "VASP, vdW-DF2 relaxation, 6 runs (spin-polarised): from 88 s (2 atoms, 15×15×15 k-mesh, 3 steps) to 8.0 min (4 atoms, 1,728 k-points, 3 steps) on 16 vCPUs, summing to 20 min.", "VASP, vdW-DF2 single point with band energies (2 atoms, 3,456 k-points, bands at 132 k-points, spin-polarised): 61 s on 16 vCPUs (Intel Xeon).", "Together these used 11 vCPU-hours."]}}